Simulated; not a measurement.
{"property": "core-level binding energies and their shifts (XPS)", "surface": "Si₀.₅Ge₀.₅(100)-(2×1), with one H on each dimer atom", "species": "ZnEt2 (diethylzinc), after a reaction on the surface. It is split into C2H5Zn (bonded to the surface's Ge) and C2H5 (bonded to the surface's Si). Within the adsorbate 1 Zn–C bond opened. Within the slab 1 Ge–Si bond opened.", "structure_from": "r²SCAN+rVV10 in our DFT code relaxed it, after a search with a learned potential. That search was for the whole adsorbate and met this product on the way, so other products may lie lower, and the barrier to it wasn't calculated. In that functional it lies at -1.01 eV from the clean slab and the free adsorbate.", "series": ["Core levels of the products of the adsorption of ZnEt2 on H-ended (100) faces, changing the semiconductor", "Core levels of the products of the adsorption of ZnEt2 on Si₀.₅Ge₀.₅(100), changing how the surface is ended"], "slab": "The slab was cut from the bulk crystal, with 7 atomic layers and an H-capped back. The lowest 2 layers and their H are held. Here its cell has 28 Si, 28 Ge, 34 H, Zn and 4 C in all, on 1.22 nm², which makes 0.82 of the added species per nm². The alloy is one random arrangement, with each layer half Ge and every dimer Si–Ge, whereas Ge gathers at a real face.", "definition": "A binding energy is the energy that takes one electron out of that atom's core shell, with the other electrons relaxed and the nuclei held, as in the main line of an X-ray photoelectron spectrum (XPS). It counts from the clean face's vacuum level, with the substrate's own lines held where they are on the clean face, as spectra are aligned in practice. A measured spectrum counts from the sample's Fermi level, and so lies several eV lower, so it's the distances between the lines here, the substrate's included, that compare with one. A shift is this line less the other, so that a positive one is a higher binding energy. Its initial-state part is the change in the depth of the shell's Kohn–Sham level without a hole, and its final-state part is the rest, which is negative where the hole is better screened. Satellites, multiplets and vibrations are left out.", "method": "Plane-wave PAW DFT in VASP 6.6.1, in r²SCAN, HSE06 and PBEsol, all on that one structure, with a cutoff of 450 eV, real-space projectors, Gaussian smearing of 0.05 eV, a shifted 2×2 mesh, and the Coulomb kernel cut off across the vacuum. The PAW files are Si_GW, Ge_d, H, Zn and C. Each energy is the difference of two self-consistent total energies, with and without the hole (ΔSCF). The hole is spherical and has no spin, and the rest of the core is frozen. The runs have no spin. The electron leaves the slab. Our own classical correction turns the thin slab, with a hole in every cell, into a thick solid with one hole. It treats the hole as a charge in a layered dielectric (after Komsa and Pasquarello, Phys. Rev. Lett. 110, 095505, 2013), whose permittivity is the slab's own answer to a field in r²SCAN. With a hole the bands' fillings are held, with few or no empty bands, so VASP's warnings of too few bands and of their order are expected. The energy is minimised until a step gains under 3 meV, or for at most 16 steps (twice, if those still gain over 30), in PBEsol from the ground state's orbitals, and then in each other functional from the last one's. That aims at the state which grows out of the ground state, though where the hole pulls an empty level down, electrons can drift into it. Ge's 3d shell is in the valence, so a hole in its 3p shell stands in for one in 3d. HSE06 took one point of that mesh, plus r²SCAN's change from there to the whole mesh. Charges are Bader's, from critic2, and count the hole's own. They're only a rough guide to a shift, since a hole makes its atom's basin swell, and the border between two atoms of one element moves easily. So a species' gain of Bader electrons overstates what the hole draws from the slab, most of all where its atom is bonded to the surface. A bond here is a distance within about 0.4 Å of the sum of two covalent radii.", "scale": "The calculation gives only differences, so each functional is made to match one measured line of each element, which no shift depends on: Zn 2p3/2 at 1021.8 eV from the Fermi level in zinc (as given by the X-Ray Data Booklet), with HSE06 made to match r²SCAN on ZnMe2 gas instead; C 1s at 290.84 eV in CH4 gas (as given by Wang and Chong, 2025); Si 2p3/2 at 107.1 eV in SiH4 gas (our estimate from the 107.3 eV that Ozaki et al., 2016 give for Si 2p, which we take for the doublet's centre); Ge 3d5/2 at 36.85 eV in GeH4 gas (our estimate from the unresolved doublet's 36.9 eV in Perry and Jolly, 1973, on a later calibration). ", "known_errors": "Our lab check was on bare and ended faces of Si, Ge, diamond and SiC, small organic molecules on Si and Ge, and bare III–V faces. r²SCAN missed 31 measured shifts between two lines of one element in one sample by 0.12 eV on average, or 25% of their mean size (HSE06 by 0.12 eV and PBEsol by 0.14 eV), and by 0.6 at most, and had the right sign in 24 of the 25 of 0.2 eV or more. It missed 6 distances between lines of unlike elements by 0.17 eV on average, or 0.06% (HSE06 by 0.16 eV and PBEsol by 0.24 eV), and by 0.3 at most. In a change of those from one species or surface to another it missed by 0.23 eV, or 25% of the changes' mean size. That met our own marks. It had no case like this one, with such a species on this sort of substrate, so these values' errors may be larger. The scale of Zn is set in a metallic crystal, and carries over to other materials less well. On such scales r²SCAN's binding energies of gases were off from measurements by -0.1 to +0.1 eV for Sn, -1.2 to -0.3 eV for Ti, -1.1 to -0.3 eV for Cr, +0.3 to +0.4 eV for Fe and +0.2 to +0.9 eV for Co (at most 0.3%), and no other element was tested. A distance between such a line and another element's has that error too, and shifts between like compounds should be surer. On the molecules by which we chose the PAW files, r²SCAN's shifts differed on average from those of all-electron PySCF, whose whole core relaxes, by 0.14 eV for Zn (6%; 3 molecules; 0.29 eV in the final-state part alone), 0.05 eV for C (1%; 10 molecules; 0.03 eV in the final-state part alone), 0.18 eV for Si (7%; 6 molecules; 0.11 eV in the final-state part alone) and 0.04 eV for Ge (1%; 5 molecules; 0.10 eV in the final-state part alone). In tests on a few insulators and semiconductors, a line moved by 0.03 eV on average and 0.16 at most with the holes twice as far apart, at the same coverage (21 holes, in PBEsol); by 0.03 eV on average and 0.10 at most with a thicker slab (9 holes, in PBEsol); by 0.01 eV on average and 0.08 at most with a finer k-mesh (15 holes, in PBEsol); by 0.03 eV on average and 0.13 at most with a cutoff of 600 eV and exact projectors (9 holes, in r²SCAN). Between our thin slabs of one compound, the distance of the substrate's own lines from each other varies by up to about 0.4 eV (0.7 in SrTiO₃). No shift of a surface species from a free molecule was checked against measurements, and such a one also has the error of the face's vacuum level. The lines are for this coverage, and include the field of the species in the other cells. In three PBEsol tests outside metals, a quarter of the coverage moved a line by 0.14 to 0.37 eV, or 14 to 27% of the species' change to the vacuum level. A line also depends on its structure: bonds 0.02 Å shorter moved one molecule's Hf 4f by 0.22 eV.", "substrate": {"about": "Its own lines are of a hole on one atom near the clean slab's middle, which is only 4 Å under its outermost atoms, moved by their initial-state shifts to the mean of that element's atoms there.", "binding_energy_eV": {"Si 2p3/2": {"r²SCAN": 103.95, "HSE06": 104.0, "PBEsol": 104.08}, "Ge 3d5/2": {"r²SCAN": 33.63, "HSE06": 33.68, "PBEsol": 33.69}}, "standard_deviation_of_those_atoms'_levels_in_r²SCAN_eV": {"Si": 0.18, "Ge": 0.12}, "electronic_permittivity_in_the_slab's_middle_in_r²SCAN": 12.4, "change_of_the_vacuum_level_from_the_clean_face's_in_r²SCAN_eV": -0.37}, "lines": [{"line": "Zn 2p3/2", "atom": "Zn1", "which_is": "Zn in C2H5Zn, bonded to C, and to Ge of the surface", "atoms_like_it_with_itself": 1, "bond_lengths_ang": {"C": [1.94], "surface Ge": [2.36]}, "height_over_the_clean_face's_outermost_heavy_atom_ang": 2.4, "binding_energy_eV": {"r²SCAN": 1027.22, "HSE06": 1027.24, "PBEsol": 1027.09}, "shifts": [{"from": "free ZnEt2's Zn bonded to 2 C", "eV": {"r²SCAN": -1.2, "HSE06": -1.17, "PBEsol": -1.28}, "initial-state_part_in_r²SCAN_eV": 0.78, "final-state_part_in_r²SCAN_eV": -1.98}], "in_r²SCAN": {"bader_charge_without_and_with_the_hole_e": [0.58, 0.94], "species'_gain_of_bader_electrons_with_the_hole": 0.48, "correction_for_the_hole's_images_already_included_eV": 2.81}}, {"line": "C 1s", "atom": "C2", "which_is": "C in C2H5, bonded to 2 H and C, and to Si of the surface", "atoms_like_it_with_itself": 1, "bond_lengths_ang": {"H": [1.1, 1.1], "C": [1.53], "surface Si": [1.89]}, "height_over_the_clean_face's_outermost_heavy_atom_ang": 1.7, "binding_energy_eV": {"r²SCAN": 289.0, "HSE06": 289.03, "PBEsol": 289.01}, "shifts": [{"from": "free ZnEt2's C bonded to 2 H, C and Zn", "eV": {"r²SCAN": -0.46, "HSE06": -0.43, "PBEsol": -0.6}, "initial-state_part_in_r²SCAN_eV": 1.32, "final-state_part_in_r²SCAN_eV": -1.78}], "in_r²SCAN": {"bader_charge_without_and_with_the_hole_e": [-0.67, -1.39], "species'_gain_of_bader_electrons_with_the_hole": 0.3, "correction_for_the_hole's_images_already_included_eV": 2.71}}, {"line": "C 1s", "atom": "C3", "which_is": "C in C2H5Zn, bonded to 2 H, C and Zn", "atoms_like_it_with_itself": 1, "bond_lengths_ang": {"H": [1.1, 1.1], "C": [1.53], "Zn": [1.94]}, "height_over_the_clean_face's_outermost_heavy_atom_ang": 4.2, "doubt": "The hole draws much of an electron from the slab, although it lies over 4 Å above the surface. That state may be weak in a spectrum, whose main line would then lie higher.", "binding_energy_eV": {"r²SCAN": 288.59, "HSE06": 288.59, "PBEsol": 288.71}, "shifts": [{"from": "free ZnEt2's C bonded to 2 H, C and Zn", "eV": {"r²SCAN": -0.87, "HSE06": -0.88, "PBEsol": -0.9}, "initial-state_part_in_r²SCAN_eV": 0.67, "final-state_part_in_r²SCAN_eV": -1.54}], "in_r²SCAN": {"bader_charge_without_and_with_the_hole_e": [-0.26, -1.15], "species'_gain_of_bader_electrons_with_the_hole": 0.42, "correction_for_the_hole's_images_already_included_eV": 3.17}}, {"line": "C 1s", "atom": "C4", "which_is": "C in C2H5, bonded to 3 H and C", "atoms_like_it_with_itself": 1, "bond_lengths_ang": {"H": [1.09, 1.09, 1.09], "C": [1.53]}, "height_over_the_clean_face's_outermost_heavy_atom_ang": 2.8, "binding_energy_eV": {"r²SCAN": 289.73, "HSE06": 289.73, "PBEsol": 289.69}, "shifts": [{"from": "free ZnEt2's C bonded to 3 H and C", "eV": {"r²SCAN": -0.64, "HSE06": -0.64, "PBEsol": -0.72}, "initial-state_part_in_r²SCAN_eV": 0.86, "final-state_part_in_r²SCAN_eV": -1.5}], "in_r²SCAN": {"bader_charge_without_and_with_the_hole_e": [0.01, -1.1], "species'_gain_of_bader_electrons_with_the_hole": 0.2, "correction_for_the_hole's_images_already_included_eV": 2.94}}, {"line": "C 1s", "atom": "C5", "which_is": "C in C2H5Zn, bonded to 3 H and C", "atoms_like_it_with_itself": 1, "bond_lengths_ang": {"H": [1.09, 1.09, 1.09], "C": [1.53]}, "height_over_the_clean_face's_outermost_heavy_atom_ang": 4.8, "binding_energy_eV": {"r²SCAN": 289.73, "HSE06": 289.73, "PBEsol": 289.74}, "shifts": [{"from": "free ZnEt2's C bonded to 3 H and C", "eV": {"r²SCAN": -0.64, "HSE06": -0.65, "PBEsol": -0.67}, "initial-state_part_in_r²SCAN_eV": 0.49, "final-state_part_in_r²SCAN_eV": -1.13}], "in_r²SCAN": {"bader_charge_without_and_with_the_hole_e": [0.02, -1.08], "species'_gain_of_bader_electrons_with_the_hole": 0.27, "correction_for_the_hole's_images_already_included_eV": 3.38}}, {"line": "Si 2p3/2", "atom": "Si6", "which_is": "surface Si bonded to H, Si and Ge, and to C of the species", "atoms_like_it_with_itself": 1, "bond_lengths_ang": {"H": [1.5], "Si": [2.36], "Ge": [2.39], "species C": [1.89]}, "height_over_the_clean_face's_outermost_heavy_atom_ang": 0.0, "binding_energy_eV": {"r²SCAN": 104.3, "HSE06": 104.34, "PBEsol": 104.33}, "shifts": [{"from": "the substrate's own line", "eV": {"r²SCAN": 0.34, "HSE06": 0.34, "PBEsol": 0.25}, "initial-state_part_in_r²SCAN_eV": -0.13, "final-state_part_in_r²SCAN_eV": 0.47}], "in_r²SCAN": {"bader_charge_without_and_with_the_hole_e": [1.43, 0.26], "correction_for_the_hole's_images_already_included_eV": 2.47}}, {"line": "Ge 3d5/2", "atom": "Ge7", "which_is": "surface Ge bonded to H and 2 Ge, and to Zn of the species", "atoms_like_it_with_itself": 1, "bond_lengths_ang": {"H": [1.55], "Ge": [2.45, 2.45], "species Zn": [2.36]}, "height_over_the_clean_face's_outermost_heavy_atom_ang": 0.2, "binding_energy_eV": {"r²SCAN": 33.61, "HSE06": 33.67, "PBEsol": 33.66}, "shifts": [{"from": "the substrate's own line", "eV": {"r²SCAN": -0.02, "HSE06": -0.02, "PBEsol": -0.02}, "initial-state_part_in_r²SCAN_eV": -0.21, "final-state_part_in_r²SCAN_eV": 0.19}], "in_r²SCAN": {"bader_charge_without_and_with_the_hole_e": [0.16, -0.08], "correction_for_the_hole's_images_already_included_eV": 2.5}}], "agreement_of_the_functionals": {"shifts_whose_sign_they_agree_on": 6, "shifts_whose_sign_they_disagree_on": 0, "other_shifts_within_0.1_eV_of_zero_in_one_or_more": 1, "their_mean_span": "0.08 eV, or 13% of the shifts' mean size"}, "clean_face's_top_atoms'_binding_energies_in_r²SCAN_eV": ["Ge bonded to H, 2 Ge and Si, 0.0 Å deep: 33.85", "Si bonded to H and 3 Ge, 0.0 Å deep: 104.17", "Ge bonded to H, 2 Si and Ge, 0.0 Å deep: 33.84", "Ge bonded to H and 3 Si, 0.0 Å deep: 33.86", "Si bonded to H, Si and 2 Ge, 0.1 Å deep: 104.14", "Si bonded to H, 2 Si and Ge, 0.1 Å deep: 104.13", "Ge bonded to Si and 3 Ge, 1.2 Å deep: 33.63", "Si bonded to Si and 3 Ge, 1.3 Å deep: 103.95"], "structure": {"about": "In Å, with z along the outward normal. The atoms with lines are numbered, and the rest of the species and the slab's nearest atoms follow.", "cell_ang": [[11.067, 0.0, 0.0], [0.0, 11.067, 0.0], [0.0, 0.0, 26.0]], "atoms": ["Zn1 0.00 0.00 0.00", "C2 -2.39 1.68 -0.66", "C3 0.11 0.62 1.84", "C4 -3.44 1.80 0.45", "C5 1.48 0.39 2.48", "Si6 -2.99 2.36 -2.32", "Ge7 0.17 -0.81 -2.21", "H -3.68 2.84 0.64", "H -4.36 1.29 0.17", "H -3.08 1.35 1.38", "H -1.46 2.20 -0.37", "H -2.14 0.62 -0.82", "H 2.28 0.90 1.94", "H 1.51 0.75 3.51", "H 1.75 -0.67 2.51", "H -0.67 0.11 2.41", "H -0.14 1.68 1.84", "H -3.99 3.42 -1.98", "H 1.26 -1.91 -2.20", "Si -1.43 3.48 -3.68", "Ge -4.21 0.73 -3.58", "Ge -1.51 -1.97 -3.56", "Ge 1.29 0.80 -3.68", "H -5.57 -0.88 -0.94", "H 0.01 4.76 -0.97", "H 2.47 2.26 -1.00", "H -5.72 5.15 -0.97", "Ge 0.42 4.39 -2.41"]}, "run_times": ["the ground state of a slab in VASP, in PBEsol and then r²SCAN, with its answer to a field (95 atoms): 881 s on 16 vCPUs (AMD EPYC).", "the ground state of a slab in VASP, in PBEsol and then r²SCAN and then HSE06 (95 atoms): 1,437 s on 16 vCPUs (AMD EPYC).", "a core hole of a slab in VASP, in PBEsol and then r²SCAN, 7 runs (95 atoms): 366 to 781 s each on 16 vCPUs (AMD EPYC, Intel Xeon).", "a core hole of a slab in VASP, in PBEsol and then r²SCAN and then HSE06, 7 runs (95 atoms): 745 to 1,260 s each on 16 vCPUs (AMD EPYC, Intel Xeon)."]}